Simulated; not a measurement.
{"material": "Hf0.5Zr0.5O2, as a (101) film at -2% biaxial strain", "wanted": "its permittivity, stiffness and piezoelectric constants", "series": ["Hf0.5Zr0.5O2, in a cell of 32 formula units, as a film at -2% strain: the film's plane changes", "Hf0.5Zr0.5O2, in a cell of 32 formula units, as a (101) film: the strain changes", "Fluorite oxides, in a cell of 32 formula units, as a (101) film at -2% strain: the host changes"], "method": "Plane-wave PAW DFT in our DFT code, at 0 K, in a neutral periodic cell of 32 formula units, Hf16Zr16O64, with a smooth cutoff centred at 570 eV (510 in HSE06). Structures were searched with the learned potential PET-MAD, and relaxed on the forces of r²SCAN+rVV10. The cations are in one fixed quasi-random arrangement. The film is a bulk cell with no surfaces, whose plane is held at this strain from the same composition's stress-free polar phase (positive is tensile). It can stretch and shear out of that plane. The other phases are clamped to that plane, each in the lowest of the orientations that fit it best. One that wasn't found may last in an orientation that fits less well. Values in r²SCAN, PBEsol and LDA are each relaxed again in that functional, on its own lattice. Gaps are between the last filled and the first empty level on four k-points that include Γ, after a search for lower electronic states, and HSE06's are on the r²SCAN+rVV10 structures. Optical permittivities and Born charges are by perturbation theory, on k-points that our DFT code refines. The ions' harmonic response, the stiffness and the Berry phases are by finite differences on the k-point (¼, ¼, ¼).", "definitions": "Permittivities are relative and at fixed strain, stiffnesses are at fixed field, and piezoelectric constants are the proper ones. All are those of one domain, with no part from moving walls, hopping defects or a change of phase. Axes 1, 2 and 3 are x, y and z, which lie along or near each cell's a, b and c. In the polar phase a is the long axis, and c points along the polarisation as counted from the fluorite structure. The tetragonal phase has a cell like the fluorite's, and its fourfold axis is that of its largest shift, which is usually a. d33f is along the normal of the film, with the plane across it clamped. A mean is a third of the trace. Stiffnesses are the slopes of the stress in the strained state, and C13 is that of σ3. The effective polar frequency is that at which one vibration with all the Born charges' strength would give the ions' part of the permittivity. The shifts are means along axis 3, for a field or a strain along it, and linearity is tested only there. Coordinations are Hoppe's effective ones.", "known_errors": ["Mean errors of r²SCAN+rVV10 against measurements at room temperature, with marks that were set beforehand: monoclinic and polar fluorites' static permittivity, 17% on 4 values (mark 25%); bulk yttria-stabilised zirconia's static permittivity, 21% on 4 values (mark 20%) and 44% on 1 change with doping, which misses; doped tetragonal and cubic films' static permittivity, 41% on 6 values (mark 25%), which misses; yttria-stabilised zirconia's optical permittivity, 9% on 1 value (mark 10%).", "For HfO2 and its alloys alone, the sizes were off by these amounts: static permittivity −31 to +145% (8 values).", "For ZrO2 and its alloys alone, the sizes were off by these amounts: static permittivity −11 to +27% (6 values); optical permittivity +9% (1 value).", "Laboratories differ by up to about half on these permittivities. Stiffnesses, piezoelectric constants, strained films and uncompensated vacancies weren't checked against measurements.", "Against denser k-meshes, in one or two doped cells, the semilocal permittivities, stiffnesses and e33 moved by 0.2% at most, and the shears' e by under 2%, but the one k-point splits tetragonal HfO2's two equal principal values by up to 6%.", "In 16 polar cells VASP, along our DFT code's patterns of shifts, differed on average by 2.9% in the ions' part of ε33, 3.7% in e33 and 0.6% in C33.", "In 3 doped hafnias, the standard deviation between two or three quasi-random arrangements was 0 to 2% in the monoclinic phase's mean static permittivity, 1 to 5% in the polar one's, 18 to 39% in the tetragonal one's and 7 to 43% in e33.", "In 5 doped zirconias, the standard deviation between two or three quasi-random arrangements was 0 to 1% in the monoclinic phase's mean static permittivity, 1 to 10% in the polar one's, 2 to 7% in the tetragonal one's and 3 to 32% in e33."], "phases": {"polar orthorhombic (Pca2₁)": {"mean_static_permittivity": {"r²SCAN+rVV10": 21.8, "r²SCAN": 22.4, "PBEsol": 23.0, "LDA": 21.7}, "static_permittivity_normal_to_the_film": {"r²SCAN+rVV10": 22.6, "r²SCAN": 23.4, "PBEsol": 23.7, "LDA": 22.1}, "static_permittivity_11_22_33": {"r²SCAN+rVV10": [19.5, 22.3, 23.6], "r²SCAN": [20.0, 23.0, 24.3], "PBEsol": [20.7, 24.1, 24.3], "LDA": [19.6, 22.8, 22.8]}, "mean_optical_permittivity": {"r²SCAN+rVV10": 4.91, "r²SCAN": 4.88, "PBEsol": 5.34, "LDA": 5.35}, "e33_C_per_m2": {"r²SCAN+rVV10": -1.83, "r²SCAN": -1.65, "PBEsol": -1.74, "LDA": -1.95}, "e31_C_per_m2": {"r²SCAN+rVV10": -1.45, "r²SCAN": -1.71, "PBEsol": -1.42, "LDA": -1.14}, "e32_C_per_m2": {"r²SCAN+rVV10": -2.01, "r²SCAN": -2.0, "PBEsol": -1.93, "LDA": -1.88}, "e15_C_per_m2": {"r²SCAN+rVV10": -0.24, "r²SCAN": -0.29, "PBEsol": -0.24, "LDA": -0.17}, "e24_C_per_m2": {"r²SCAN+rVV10": 0.66, "r²SCAN": 0.66, "PBEsol": 0.7, "LDA": 0.71}, "d33f_pm_per_V": {"r²SCAN+rVV10": -5.46, "r²SCAN": -6.26, "PBEsol": -5.54, "LDA": -4.72}, "C11_C22_C33_GPa": {"r²SCAN+rVV10": [436, 394, 391], "r²SCAN": [414, 396, 398], "PBEsol": [418, 379, 378], "LDA": [455, 395, 386]}, "C23_C13_C12_GPa": {"r²SCAN+rVV10": [137, 133, 185], "r²SCAN": [137, 124, 174], "PBEsol": [134, 132, 180], "LDA": [142, 150, 202]}, "C44_C55_C66_GPa": {"r²SCAN+rVV10": [100, 104, 147], "r²SCAN": [98, 97, 142], "PBEsol": [92, 97, 139], "LDA": [97, 107, 150]}, "gap_eV": {"r²SCAN+rVV10": 4.62, "r²SCAN": 4.61, "PBEsol": 4.05, "LDA": 4.08, "HSE06": 5.76}, "lattice_constants_A": {"r²SCAN+rVV10": [5.249, 4.939, 5.055], "r²SCAN": [5.264, 4.95, 5.073], "PBEsol": [5.242, 4.934, 5.049], "LDA": [5.198, 4.897, 5.005]}, "what_explains_them_in_r²SCAN+rVV10": {"angles_deg": [90.0, 87.8, 90.0], "volume_per_cation_site_A3": 32.74, "density_g_per_cm3": 8.463, "by_element": {"Hf": {"coordination": 6.8, "bond_A": 2.119, "bader_charge_e": 2.72, "mean_born_charge_e": 5.25, "shift_against_O_pm_per_MV_per_cm": 0.73, "shift_against_O_pm_per_percent_of_strain": -1.22}, "Zr": {"coordination": 6.8, "bond_A": 2.131, "bader_charge_e": 2.69, "mean_born_charge_e": 5.33, "shift_against_O_pm_per_MV_per_cm": 0.76, "shift_against_O_pm_per_percent_of_strain": -1.26}, "O": {"coordination": 3.4, "bond_A": 2.123, "bader_charge_e": -1.35, "mean_born_charge_e": -2.64}}, "mean_stress_in_the_plane_GPa": -8.5, "anions'_mean_polar_shift_A": 0.303, "effective_polar_frequency_per_cm": 323, "ions'_part_of_the_permittivity_33": {"linear": 18.7, "between fields of ±1 MV/cm": 18.7}, "with_the_ions_clamped": {"e33_C_per_m2": 0.65, "C33_GPa": 452}, "ions'_part_of_e33_C_per_m2": {"linear": -2.47, "between strains of ±0.5%": -2.48}}}, "tetragonal (P4₂/nmc)": {"orientation": "It has its fourfold axis at about 45° to the film's normal.", "mean_static_permittivity": {"r²SCAN+rVV10": 42.5, "r²SCAN": 48.5, "PBEsol": 45.3, "LDA": 37.2}, "static_permittivity_normal_to_the_film": {"r²SCAN+rVV10": 43.7, "r²SCAN": 50.4, "PBEsol": 46.7, "LDA": 37.8}, "static_permittivity's_principal_values": {"r²SCAN+rVV10": [17.2, 47.9, 62.4], "r²SCAN": [17.1, 54.2, 74.2], "PBEsol": [18.4, 50.8, 66.7], "LDA": [18.8, 41.9, 51.0]}, "mean_optical_permittivity": {"r²SCAN+rVV10": 4.93, "r²SCAN": 4.9, "PBEsol": 5.38, "LDA": 5.41}, "gap_eV": {"r²SCAN+rVV10": 4.83, "r²SCAN": 4.85, "PBEsol": 4.23, "LDA": 4.14, "HSE06": 5.96}, "lattice_constants_A": {"r²SCAN+rVV10": [5.206, 4.939, 5.09], "r²SCAN": [5.234, 4.95, 5.104], "PBEsol": [5.191, 4.934, 5.083], "LDA": [5.12, 4.897, 5.04]}, "share_of_Hf_and_Zr_with_eight_bonds_of_those_that_vacancies_allow": {"r²SCAN+rVV10": 1.0, "r²SCAN": 1.0, "PBEsol": 1.0, "LDA": 1.0}, "what_explains_them_in_r²SCAN+rVV10": {"angles_deg": [90.0, 87.9, 90.0], "volume_per_cation_site_A3": 32.7, "density_g_per_cm3": 8.474, "by_element": {"Hf": {"coordination": 6.6, "bond_A": 2.127, "bader_charge_e": 2.73, "mean_born_charge_e": 5.32, "shift_against_O_pm_per_MV_per_cm": 2.26}, "Zr": {"coordination": 6.7, "bond_A": 2.14, "bader_charge_e": 2.69, "mean_born_charge_e": 5.4, "shift_against_O_pm_per_MV_per_cm": 2.1}, "O": {"coordination": 3.3, "bond_A": 2.133, "bader_charge_e": -1.36, "mean_born_charge_e": -2.68}}, "mean_stress_in_the_plane_GPa": -7.4, "anions'_mean_tetragonal_shift_along_a_b_c_A": [0.26, 0.0, 0.0], "effective_polar_frequency_per_cm": 218, "ions'_part_of_the_permittivity_33": {"linear": 57.0, "between fields of ±1 MV/cm": 56.9}}}, "monoclinic (P2₁/c)": {"orientation": "It has its long axis (when stress-free) at about 45° to the film's normal, its twofold axis in the film's plane and the normal within its acute angle.", "mean_static_permittivity": {"r²SCAN+rVV10": 28.8, "r²SCAN": 31.3, "PBEsol": 28.3, "LDA": 24.9}, "static_permittivity_normal_to_the_film": {"r²SCAN+rVV10": 23.1, "r²SCAN": 23.6, "PBEsol": 23.3, "LDA": 21.9}, "static_permittivity's_principal_values": {"r²SCAN+rVV10": [16.4, 23.8, 46.1], "r²SCAN": [16.8, 25.0, 52.2], "PBEsol": [17.3, 24.3, 43.4], "LDA": [16.7, 22.2, 35.8]}, "mean_optical_permittivity": {"r²SCAN+rVV10": 4.71, "r²SCAN": 4.69, "PBEsol": 5.12, "LDA": 5.13}, "gap_eV": {"r²SCAN+rVV10": 4.85, "r²SCAN": 4.85, "PBEsol": 4.27, "LDA": 4.26, "HSE06": 6.0}, "lattice_constants_A": {"r²SCAN+rVV10": [5.477, 4.939, 5.193], "r²SCAN": [5.5, 4.95, 5.206], "PBEsol": [5.471, 4.934, 5.191], "LDA": [5.414, 4.897, 5.154]}, "what_explains_them_in_r²SCAN+rVV10": {"angles_deg": [90.1, 84.1, 90.1], "volume_per_cation_site_A3": 34.93, "density_g_per_cm3": 7.932, "by_element": {"Hf": {"coordination": 6.1, "bond_A": 2.104, "bader_charge_e": 2.73, "mean_born_charge_e": 5.27, "shift_against_O_pm_per_MV_per_cm": 1.71}, "Zr": {"coordination": 6.2, "bond_A": 2.12, "bader_charge_e": 2.69, "mean_born_charge_e": 5.34, "shift_against_O_pm_per_MV_per_cm": 1.68}, "O": {"coordination": 3.2, "bond_A": 2.116, "bader_charge_e": -1.36, "mean_born_charge_e": -2.65}}, "mean_stress_in_the_plane_GPa": -1.1, "effective_polar_frequency_per_cm": 267, "ions'_part_of_the_permittivity_33": {"linear": 38.4, "between fields of ±1 MV/cm": 38.8}}}}, "changes": {"from": "Hf0.5Zr0.5O2, as a (101) film at 0% biaxial strain", "the polar phase's static permittivity normal to the film": {"r²SCAN+rVV10": 0.6, "r²SCAN": 0.8, "PBEsol": 0.7, "LDA": 0.4, "methods_agree_on_the_sign": "yes"}, "the polar phase's e33, in C/m²": {"r²SCAN+rVV10": -0.31, "r²SCAN": -0.27, "PBEsol": -0.3, "LDA": -0.33, "methods_agree_on_the_sign": "yes"}, "the polar phase's d33 with its plane clamped, in pm/V": {"r²SCAN+rVV10": -1.75, "r²SCAN": -2.15, "PBEsol": -1.82, "LDA": -1.54, "methods_agree_on_the_sign": "yes"}, "the tetragonal phase's static permittivity normal to the film, with its fourfold axis at about 45° to the film's normal": {"r²SCAN+rVV10": -4.7, "r²SCAN": -9.4, "PBEsol": -4.3, "LDA": -0.9, "methods_agree_on_the_sign": "yes"}}, "r²SCAN+rVV10_structure_of_the_polar_phase": {"cell_A": [[10.495, 0.003, 0.185], [0.0, 9.878, 0.0], [0.205, 0.003, 10.109]], "fractional_positions": {"Hf": "0.9834 0.9910 0.9996; 0.9833 0.9905 0.4997; 0.0173 0.7609 0.2508; 0.9832 0.4910 0.4991; 0.0165 0.2605 0.7498; 0.7330 0.7583 0.4996; 0.7332 0.2590 0.5000; 0.5167 0.7601 0.7499; 0.5164 0.7602 0.2501; 0.4829 0.4911 0.9993; 0.4831 0.4914 0.4995; 0.5167 0.2611 0.7502; 0.2668 0.9890 0.2501; 0.2335 0.7594 0.0001; 0.2333 0.7589 0.4992; 0.2332 0.2583 0.9989", "Zr": "0.0164 0.7602 0.7501; 0.9847 0.4914 0.0002; 0.0170 0.2592 0.2505; 0.7666 0.9904 0.7502; 0.7669 0.9893 0.2514; 0.7333 0.7584 0.0000; 0.7662 0.4898 0.7501; 0.7665 0.4902 0.2512; 0.7341 0.2591 0.9999; 0.4834 0.9913 0.9999; 0.4839 0.9909 0.5002; 0.5160 0.2604 0.2506; 0.2665 0.9898 0.7508; 0.2668 0.4903 0.7505; 0.2666 0.4905 0.2503; 0.2331 0.2582 0.5000", "O": "0.8691 0.8547 0.8758; 0.8823 0.8522 0.6243; 0.8697 0.8521 0.3760; 0.8842 0.8522 0.1257; 0.9355 0.5865 0.8144; 0.8145 0.5876 0.5638; 0.9366 0.5865 0.3146; 0.8139 0.5871 0.0647; 0.8695 0.3534 0.8743; 0.8827 0.3515 0.6244; 0.8687 0.3535 0.3762; 0.8828 0.3523 0.1252; 0.9357 0.0872 0.8158; 0.8140 0.0874 0.5637; 0.9365 0.0850 0.3158; 0.8142 0.0868 0.0655; 0.6180 0.8957 0.8747; 0.6327 0.8960 0.6250; 0.6186 0.8945 0.3755; 0.6320 0.8969 0.1258; 0.6849 0.6641 0.8138; 0.5645 0.6612 0.5661; 0.6853 0.6643 0.3150; 0.5632 0.6615 0.0667; 0.6178 0.3963 0.8754; 0.6322 0.3971 0.6249; 0.6188 0.3961 0.3766; 0.6320 0.3983 0.1250; 0.6846 0.1645 0.8133; 0.5640 0.1626 0.5660; 0.6859 0.1635 0.3161; 0.5642 0.1622 0.0654; 0.3690 0.8523 0.8752; 0.3824 0.8504 0.6249; 0.3685 0.8529 0.3747; 0.3816 0.8513 0.1255; 0.4363 0.5864 0.8152; 0.3142 0.5878 0.5643; 0.4364 0.5867 0.3155; 0.3141 0.5880 0.0641; 0.3692 0.3530 0.8753; 0.3836 0.3525 0.6250; 0.3689 0.3545 0.3755; 0.3826 0.3524 0.1240; 0.4354 0.0869 0.8136; 0.3137 0.0866 0.5647; 0.4352 0.0852 0.3131; 0.3130 0.0875 0.0656; 0.1189 0.8962 0.8765; 0.1326 0.8971 0.6244; 0.1192 0.8967 0.3755; 0.1327 0.8980 0.1256; 0.1855 0.6635 0.8168; 0.0649 0.6614 0.5644; 0.1857 0.6649 0.3147; 0.0646 0.6629 0.0672; 0.1188 0.3949 0.8750; 0.1312 0.3977 0.6250; 0.1183 0.3965 0.3753; 0.1338 0.3963 0.1244; 0.1853 0.1644 0.8141; 0.0632 0.1610 0.5667; 0.1859 0.1627 0.3143; 0.0641 0.1618 0.0640"}}, "notes_on_the_results": {"doubts": ["In every method the monoclinic cell lies 33 to 36% of the way from the pure phase to the tetragonal phase, so its permittivity can be far from an undistorted one's."]}, "run_times": ["one phase's search with PET-MAD, and its r²SCAN+rVV10 relaxations in our DFT code, 3 runs (96 atoms): 60 to 85 s each on 4 vCPUs (AMD EPYC).", "one phase's r²SCAN+rVV10 relaxations in our DFT code as a clamped film, with starts and steps from PET-MAD, 3 runs (96 atoms): 52 to 133 s each on 8 vCPUs (Intel Xeon).", "r²SCAN+rVV10 relaxations and responses to fields and strains, for 3 phases, in our DFT code (96 atoms): 2,748 s on 16 vCPUs (AMD EPYC).", "the phases relaxed again in r²SCAN, in our DFT code, with steps from PET-MAD (96 atoms): 180 s on 8 vCPUs (Intel Xeon).", "r²SCAN relaxations and responses to fields and strains, for 3 phases, in our DFT code (96 atoms): 1,732 s on 16 vCPUs (AMD EPYC).", "the phases relaxed again in PBEsol, in our DFT code, with steps from PET-MAD (96 atoms): 195 s on 8 vCPUs (Intel Xeon).", "PBEsol relaxations and responses to fields and strains, for 3 phases, in our DFT code (96 atoms): 1,959 s on 16 vCPUs (Intel Xeon).", "the phases relaxed again in LDA, in our DFT code, with steps from PET-MAD (96 atoms): 307 s on 8 vCPUs (Intel Xeon).", "LDA relaxations and responses to fields and strains, for 3 phases, in our DFT code (96 atoms): 1,086 s on 16 vCPUs (AMD EPYC).", "HSE06 single points in our DFT code, with a search for lower electronic states (96 atoms): 964 s on 16 vCPUs (AMD EPYC)."]}